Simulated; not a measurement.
{"formula": "Mg4In", "space_group": "I4/m", "property": "Bader charges", "method": {"name": "r²SCAN, with Bader's analysis of the density", "program": "our DFT code", "known_error": "In our tests on over 100 crystals, our DFT code's and VASP's mean charges of an element differed by 0.01 e in the median, and by about 0.3 e at most, in perchlorates, where our DFT code's match a calculation with all the electrons."}, "notes": ["A Bader charge is not an oxidation state: in a salt it's usually smaller, and in an alloy it also counts how the atoms share the space.", "Our own script averages the atoms' charges, and gives any maximum of the density on a bond between two like atoms of a non-metal or metalloid to those atoms.", "Electrons between the atoms, as in an electride, count as an atom's unless the density has a maximum there."], "structure": {"cell": {"a": 7.062, "c": 4.504}, "sites": [["Mg", "8h", 0.1989, 0.398, 0], ["In", "2a", 0, 0, 0]], "relaxed_in": "r²SCAN", "starting_structure": "a calculated one from the Alexandria database"}, "values": {"mean_charges_e": {"Mg": 0.79, "In": -3.17}, "mean_basin_volumes_Å3": {"Mg": 14.4, "In": 54.6}}, "ground_state": {"method": "r²SCAN", "program": "our DFT code", "energy_above_hull_meV_per_atom": 18, "magnetic_order": "none"}, "run_times": {"this_property": ["Our DFT code, r²SCAN single point with Bader charges (5 atoms, 768 k-points): 11 s on 4 vCPUs (AMD EPYC)."]}}